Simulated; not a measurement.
{"formula": "NbCuGa2", "space_group": "P4/mmm", "property": "surface energy and work function", "of": {"face": "(0 0 1)", "terminations": ["NbCu, with 2 Ga at 1.89 Å beneath it as cut", "2 Ga, with NbCu at 1.89 Å beneath it as cut"]}, "method": {"name": "r²SCAN on a slab", "program": "dft", "known_error": "In our r²SCAN tests, work functions were 0.2 eV too low on average and up to 0.7 (37 faces of 16 crystals), and five elements' mean surface energies within 21% of measurement; compounds' are untested."}, "notes": ["The surface stress is rough: in our test on one face of a metal, it went from 0.8 to 1.9 N/m with the mesh and the thickness.", "The cut breaks 25.7 Cu–Ga (2.73 Å) and 25.7 Nb–Ga (2.73 Å) bonds per nm², for the two new faces together.", "The slab's two sides differ, so its energy and stress are their means, and any pair of numbers is in the order of the terminations.", "The slab is bare and stoichiometric. A learned potential (PET-OMat) chose its cut and starting positions, from which r²SCAN relaxed it, with its middle held. A reconstruction may have been missed, and no other thickness was tried."], "structure": {"cell": {"a": 3.943, "c": 3.772}, "sites": [["Nb", "1a", 0, 0, 0], ["Cu", "1c", 0.5, 0.5, 0], ["Ga", "2e", 0, 0.5, 0.5]], "relaxed_in": "r²SCAN", "starting_structure": "a calculated one from the Alexandria database", "slab": {"atoms": 16, "thickness_A": 15.1, "surface_cell": {"a": 3.94, "b": 3.94, "gamma": 90.0}}}, "values": {"mean_surface_energy_J_per_m2": 2.31, "work_function_eV": [4.16, 4.75], "mean_tensile_surface_stress_averaged_over_directions_N_per_m": 2.5, "outer_atoms_move_out_from_slab_middle_A": [{"Nb": -0.09, "Cu": -0.12}, {"Ga": 0.06}]}, "ground_state": {"method": "r²SCAN", "program": "dft", "energy_above_hull_meV_per_atom": 14, "magnetic_order": "none"}, "notes_on_the_results": {"notes": ["Another cut of this face gives 2.09 J/m²."]}, "run_times": {"this_property": ["The learned potential PET-OMat, first guess at the structure, which DFT may not use (4 atoms): 9 s on 4 vCPUs (AMD EPYC).", "The learned potential PET-OMat, screening and relaxations of candidate slabs, 3 runs (at most 112 atoms): from 19 s (1 face) to 2.0 min (13 faces) on 16 vCPUs, summing to 2.7 min.", "r²SCAN relaxation in a fixed cell, 4 runs (cell with vacuum): from 13 s (16 atoms, 100 k-points, 5 steps) to 31 s (28 atoms, 49 k-points, 5 steps) on 16 vCPUs (AMD EPYC), summing to 92 s.", "r²SCAN single point, 3 runs (cell with vacuum): from 27 s (28 atoms, 100 k-points) to 34 s (32 atoms, 100 k-points) on 16 vCPUs, summing to 89 s.", "r²SCAN single point, 5 runs: from 13 s (4 atoms, 3,528 k-points) to 48 s (16 atoms, 196 k-points, cell with vacuum) on 4 vCPUs (AMD EPYC), summing to 2.2 min.", "Together these used 1.7 vCPU-hours.", "These runs were for 4 cuts of its faces together."]}}